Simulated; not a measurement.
{"material": "amorphous SiO₂/largely crystalline HfO₂ with an oxide layer of 75% Yb and 25% Ba", "family": "dipole layers between amorphous silica and largely crystalline hafnia", "design": {"dopant": "Ba", "codopant": "Yb", "share": 75}, "added_cations_1e14_per_cm2": {"Ba": 1.81, "Yb": 5.44}, "method": "Learned potentials made this structure. NEP89 quenched the two films, and PET-MAD relaxed them, and then, with every mass set to 25 u, melted the middle of the stack at 5000 K, held it at 3200 K for 4.5 ps, cooled it to 1400 K in 9 ps and then to 100 K, and relaxed it. r²SCAN in VASP at 420 eV (PAW, Γ point, dipole correction) then relaxed it for up to 12 steps, towards 0.12 eV/Å. Atoms tagged 0 stayed where the potentials put them, and those tagged 2 moved as one body. A threshold shift is the vacuum step of a blank, which is the same stack with a layer of HfO₂, less this stack's. The learned potential is poor for open 4f shells, so it melted Lu in place of Yb, and only the DFT relaxation tells the two apart. There Yb is trivalent, with its 4f electrons held in the core, so their levels are left out of the gap. Our DFT code has no PAW file of Eu, Gd or Yb with 4f in the core, so VASP calculated these cells. The undoped ones are our DFT code's.", "check_against_measurements": "This method missed its check: for six elements, differences between mean shifts were 0.32 V off, where 0.25 was allowed and predicting no change gives 0.44. That supports a large change's direction, and not its size. The other quantities are unchecked. No measured shift was compared for Ba. No measured shift was compared for Yb.", "limits": "There is no silicon channel, gate metal or fixed charge, and the layer was put at the interface by hand. The potentials have no explicit long-range electrostatics. PET-MAD's energies favour large dipoles more than r²SCAN's do, so it probably exaggerates differences between layers. The slab's free faces can set its gap. The melt's height is fixed by an assumed volume for each oxide, which the added thickness mostly repeats.", "note": "This is one small glass. Its step scatters from glass to glass by 0.6 to 1.2 V, depending on the layer, so only the mean of many is a prediction. A state's shares are of its weight inside VASP's PAW spheres, and another division would give other shares.", "zero_of_the_shifts": "The blank only adds HfO₂ to HfO₂, which should shift nothing, yet its vacuum step lies 0.26 ± 0.05 V from that of the stack with no layer, for an unknown cause. So the zero of these shifts is unsure by about that much, and those from the blank were mostly more negative than the measured ones.", "threshold_shift_of_all_cells_V": {"mean": -0.688, "standard_error": 0.084, "cells": 128, "mean_from_the_stack_with_no_layer": -0.423}, "r2SCAN": {"vacuum_step_hafnia_less_silica_eV": -1.452, "slab_gap_eV": 3.449, "highest_filled_state_shares": {"O": 0.92, "Si": 0.0, "Hf": 0.05, "Yb": 0.02, "Ba": 0.0}, "lowest_empty_state_shares": {"O": 0.18, "Si": 0.0, "Hf": 0.82, "Yb": 0.0, "Ba": 0.0}, "threshold_shift_V": -0.222, "largest_force_left_eV_per_angstrom": 0.23, "dopants": {"Ba": {"effective_coordination_number": 5.58, "oxygen_bond_angstrom": 2.681, "share_of_its_oxygens_on_Si": 0.64, "share_of_its_oxygens_on_Hf": 0.27}, "Yb": {"effective_coordination_number": 5.26, "oxygen_bond_angstrom": 2.191, "share_of_its_oxygens_on_Si": 0.24, "share_of_its_oxygens_on_Hf": 0.72}}, "Si_O_Si_bridges": 42, "oxygens_on_one_Si": 12, "O_O_bonds": 0}, "structure_from_the_learned_potentials": {"cell_angstrom": [10.5, 10.5, 30.0], "elements": "O O O Si O O O Si Si Si O O O O Si O O O O O O O O O O Si Si O O O Si Si O Si O O Si O O O Si Si Si O Si O O Si O O O O O O O O Si O Si O O Si Si O Si O Si Si O Si O O O Hf O O Hf O O Hf O O O Hf O O Hf Hf Hf O O Hf Hf O O O Hf Hf O O O O O O O Hf O Hf Hf Hf O O O O O O O Hf O O Hf O O Hf O Hf O O O Hf Hf O Hf O O O O O O O O Hf Hf O O Yb O Yb Ba Ba Yb O O O O Yb O O O O Yb O Yb", "tags": "1001110110101101100000101001101011100010000010100111001000101100001101112212211111121222211122112122221221111212122211112211211111112121122221211111111111111111111", "positions_angstrom": [[9.752, 7.993, 15.547], [8.244, 7.063, 5.494], [1.873, 1.411, 7.313], [3.45, 5.777, 11.439], [3.215, 5.62, 13.035], [4.856, 9.694, 11.446], [1.326, 9.439, 7.582], [7.291, 6.219, 11.417], [0.116, 3.054, 9.761], [7.905, 9.722, 8.789], [9.326, 0.883, 13.203], [9.821, 8.393, 6.772], [8.666, 6.074, 12.287], [2.123, 6.1, 10.504], [4.308, 3.884, 6.702], [2.295, 8.492, 15.327], [7.168, 2.419, 13.113], [9.495, 9.501, 9.119], [7.973, 9.884, 5.578], [5.726, 4.216, 5.979], [7.394, 2.097, 5.846], [3.8, 10.243, 7.807], [2.984, 0.361, 14.75], [7.485, 3.846, 7.895], [7.472, 5.818, 9.813], [7.238, 3.66, 6.282], [0.405, 1.994, 7.062], [2.674, 9.005, 12.701], [6.207, 5.342, 12.207], [1.698, 5.361, 8.049], [6.424, 9.389, 11.41], [2.68, 9.256, 8.43], [3.914, 4.328, 10.803], [3.528, 8.796, 11.313], [10.353, 2.381, 11.219], [7.784, 0.582, 7.908], [1.443, 4.853, 6.518], [3.001, 4.612, 6.008], [1.75, 3.349, 9.62], [8.394, 4.509, 5.504], [8.338, 4.94, 8.753], [3.43, 1.327, 7.702], [1.965, 6.646, 8.988], [0.536, 7.417, 9.045], [2.375, 1.884, 14.485], [4.382, 4.26, 8.306], [9.554, 4.279, 9.657], [0.031, 8.687, 8.174], [7.431, 8.528, 7.75], [2.616, 9.394, 10.086], [7.136, 10.203, 12.602], [1.596, 2.477, 15.799], [0.649, 3.451, 6.425], [0.347, 5.81, 5.715], [6.983, 9.98, 10.033], [4.195, 2.248, 6.615], [9.213, 5.822, 6.03], [9.158, 5.789, 7.657], [10.306, 2.185, 12.852], [9.852, 1.128, 6.182], [7.096, 7.466, 14.564], [3.142, 9.3, 14.236], [8.248, 0.815, 6.354], [3.086, 7.684, 8.369], [8.273, 8.459, 6.335], [10.147, 2.132, 8.457], [5.793, 8.034, 15.295], [3.421, 3.49, 9.494], [3.798, 1.894, 9.174], [7.674, 0.992, 13.508], [4.124, 7.275, 11.21], [6.949, 7.863, 11.468], [9.255, 0.996, 22.231], [5.331, 9.832, 22.932], [0.537, 5.102, 17.18], [4.058, 2.69, 24.129], [5.53, 6.153, 22.619], [9.591, 7.852, 21.778], [3.597, 2.868, 14.147], [3.843, 4.231, 20.033], [8.484, 4.372, 18.399], [0.602, 2.44, 20.7], [1.216, 0.238, 17.454], [2.951, 7.715, 23.875], [9.981, 5.784, 20.316], [1.163, 4.366, 22.436], [5.424, 2.619, 22.589], [7.885, 0.953, 23.767], [0.493, 6.362, 22.419], [9.512, 7.472, 18.313], [4.662, 0.416, 17.561], [1.992, 3.697, 17.365], [2.711, 4.368, 23.738], [3.512, 9.67, 24.324], [9.133, 3.858, 21.964], [2.216, 4.922, 19.098], [0.092, 2.564, 22.696], [8.367, 0.358, 19.783], [6.13, 8.101, 23.42], [6.979, 5.94, 24.116], [3.917, 4.273, 22.093], [6.445, 4.338, 22.212], [4.524, 6.22, 20.188], [8.845, 9.474, 23.729], [1.256, 8.31, 22.966], [0.832, 6.477, 18.807], [7.823, 9.121, 20.444], [4.588, 0.718, 19.626], [9.692, 3.737, 19.927], [8.106, 7.574, 23.29], [6.983, 6.754, 18.486], [9.254, 2.622, 24.248], [2.766, 10.151, 19.587], [1.58, 2.698, 24.301], [1.681, 6.124, 24.18], [1.235, 0.707, 22.76], [4.994, 9.558, 20.733], [8.316, 7.272, 19.991], [5.023, 6.746, 15.998], [4.104, 8.061, 18.38], [10.342, 9.803, 22.167], [3.984, 7.743, 22.217], [10.407, 10.286, 20.15], [4.31, 4.661, 14.563], [6.268, 0.01, 24.506], [5.139, 6.412, 18.014], [2.935, 2.39, 18.959], [8.595, 10.357, 17.838], [8.28, 2.358, 20.036], [3.465, 8.179, 20.264], [1.282, 1.124, 19.243], [5.028, 4.416, 18.382], [8.017, 4.266, 23.614], [7.407, 0.432, 15.009], [6.548, 0.891, 22.202], [1.718, 7.148, 20.613], [3.104, 4.817, 16.154], [6.778, 2.705, 24.097], [9.409, 5.999, 23.626], [3.934, 0.893, 22.253], [4.136, 5.981, 24.138], [6.758, 0.353, 16.904], [2.81, 1.089, 23.9], [0.207, 2.712, 18.239], [9.835, 3.441, 13.747], [9.254, 3.459, 16.603], [1.523, 8.066, 17.942], [6.76, 3.125, 18.722], [9.118, 8.508, 13.134], [0.843, 5.913, 14.634], [2.978, 9.539, 17.169], [7.263, 6.709, 21.598], [6.106, 4.401, 15.024], [6.409, 8.834, 16.591], [4.735, 8.929, 14.437], [7.682, 4.426, 13.605], [7.448, 2.316, 16.93], [6.536, 0.842, 19.017], [8.798, 5.158, 15.485], [5.137, 2.604, 20.396], [8.182, 6.878, 16.409], [1.319, 1.723, 13.268], [10.304, 9.168, 17.171]]}, "structure_after_r2SCAN": {"cell_angstrom": [10.5, 10.5, 30.0], "elements": "O O O Si O O O Si Si Si O O O O Si O O O O O O O O O O Si Si O O O Si Si O Si O O Si O O O Si Si Si O Si O O Si O O O O O O O O Si O Si O O Si Si O Si O Si Si O Si O O O Hf O O Hf O O Hf O O O Hf O O Hf Hf Hf O O Hf Hf O O O Hf Hf O O O O O O O Hf O Hf Hf Hf O O O O O O O Hf O O Hf O O Hf O Hf O O O Hf Hf O Hf O O O O O O O O Hf Hf O O Yb O Yb Ba Ba Yb O O O O Yb O O O O Yb O Yb", "tags": "1001110110101101100000101001101011100010000010100111001000101100001101112212211111121222211122112122221221111212122211112211211111112121122221211111111111111111111", "positions_angstrom": [[10.226, 8.0, 15.238], [8.244, 7.063, 5.494], [1.873, 1.411, 7.313], [3.551, 5.81, 11.333], [3.457, 5.714, 12.924], [4.968, 9.662, 11.502], [1.326, 9.439, 7.582], [7.261, 6.082, 11.425], [0.15, 3.074, 9.736], [7.905, 9.722, 8.789], [9.731, 0.593, 12.971], [9.821, 8.393, 6.772], [8.719, 5.842, 12.092], [2.143, 6.133, 10.516], [4.308, 3.884, 6.702], [2.786, 8.528, 15.17], [7.665, 2.26, 12.793], [9.495, 9.501, 9.119], [7.973, 9.884, 5.578], [5.726, 4.216, 5.979], [7.394, 2.097, 5.846], [3.8, 10.243, 7.807], [3.584, 0.342, 14.314], [7.485, 3.846, 7.895], [7.365, 5.69, 9.816], [7.238, 3.66, 6.282], [0.405, 1.994, 7.062], [2.835, 8.806, 12.602], [6.223, 5.252, 12.373], [1.698, 5.361, 8.049], [6.525, 9.262, 11.399], [2.68, 9.256, 8.43], [3.959, 4.333, 10.754], [3.67, 8.752, 11.197], [10.483, 2.424, 11.209], [7.784, 0.582, 7.908], [1.443, 4.853, 6.518], [3.001, 4.612, 6.008], [1.775, 3.379, 9.575], [8.394, 4.509, 5.504], [8.338, 4.94, 8.753], [3.43, 1.327, 7.702], [1.965, 6.646, 8.988], [0.536, 7.417, 9.045], [2.912, 1.84, 14.088], [4.382, 4.26, 8.306], [9.583, 4.292, 9.628], [0.031, 8.687, 8.174], [7.431, 8.528, 7.75], [2.685, 9.422, 10.076], [7.478, 10.026, 12.434], [2.211, 2.38, 15.46], [0.649, 3.451, 6.425], [0.347, 5.81, 5.715], [6.912, 9.872, 9.975], [4.195, 2.248, 6.615], [9.213, 5.822, 6.03], [9.158, 5.789, 7.657], [10.65, 1.958, 12.77], [9.852, 1.128, 6.182], [7.608, 7.424, 14.261], [3.59, 9.246, 13.99], [8.248, 0.815, 6.354], [3.086, 7.684, 8.369], [8.273, 8.459, 6.335], [10.147, 2.132, 8.457], [6.267, 7.927, 14.97], [3.437, 3.481, 9.476], [3.798, 1.894, 9.174], [8.08, 0.821, 13.261], [4.273, 7.249, 10.935], [6.977, 7.716, 11.436], [9.826, 0.849, 21.812], [5.903, 9.686, 22.512], [1.13, 4.985, 16.856], [4.629, 2.543, 23.71], [6.102, 6.006, 22.2], [10.177, 7.706, 21.379], [4.048, 2.879, 13.62], [4.42, 4.104, 19.64], [9.058, 4.291, 18.064], [1.17, 2.306, 20.317], [1.766, 0.147, 17.109], [3.522, 7.569, 23.456], [10.565, 5.645, 19.967], [1.734, 4.219, 22.017], [5.996, 2.473, 22.17], [8.456, 0.806, 23.348], [1.065, 6.215, 22.0], [10.083, 7.334, 17.978], [5.213, 0.351, 17.261], [2.607, 3.601, 16.986], [3.282, 4.222, 23.319], [4.083, 9.524, 23.905], [9.704, 3.707, 21.564], [2.806, 4.811, 18.731], [0.664, 2.417, 22.276], [8.875, 0.225, 19.508], [6.702, 7.955, 23.001], [7.551, 5.794, 23.697], [4.489, 4.126, 21.674], [7.017, 4.192, 21.793], [5.105, 6.086, 19.802], [9.416, 9.327, 23.31], [1.828, 8.164, 22.547], [1.398, 6.336, 18.472], [8.409, 8.974, 20.202], [5.134, 0.622, 19.311], [10.27, 3.607, 19.525], [8.677, 7.428, 22.871], [7.529, 6.678, 18.134], [9.825, 2.476, 23.829], [3.319, 10.026, 19.227], [2.151, 2.552, 23.882], [2.253, 5.978, 23.761], [1.806, 0.56, 22.341], [5.546, 9.41, 20.338], [8.89, 7.146, 19.627], [5.587, 6.57, 15.632], [4.644, 7.895, 18.007], [10.914, 9.656, 21.748], [4.556, 7.596, 21.798], [10.959, 10.165, 19.744], [4.933, 4.592, 14.12], [6.84, -0.137, 24.087], [5.704, 6.275, 17.653], [3.504, 2.271, 18.619], [9.081, 10.135, 17.58], [8.886, 2.225, 19.635], [4.03, 8.042, 19.882], [1.837, 1.03, 18.872], [5.605, 4.296, 18.014], [8.588, 4.12, 23.195], [7.781, 0.335, 14.759], [7.12, 0.745, 21.783], [2.3, 6.999, 20.248], [3.698, 4.692, 15.762], [7.35, 2.559, 23.678], [9.981, 5.852, 23.207], [4.506, 0.747, 21.834], [4.707, 5.834, 23.719], [7.292, 0.216, 16.654], [3.382, 0.942, 23.48], [0.801, 2.611, 17.866], [10.146, 3.029, 13.88], [9.882, 3.344, 16.195], [2.073, 7.924, 17.614], [7.361, 3.02, 18.344], [9.528, 8.272, 12.735], [1.588, 6.184, 14.64], [3.551, 9.462, 16.937], [7.838, 6.535, 21.195], [6.595, 4.07, 14.858], [6.796, 8.744, 16.283], [5.156, 8.738, 14.086], [8.169, 4.217, 13.482], [8.122, 2.126, 16.651], [7.078, 0.715, 18.74], [9.315, 5.116, 15.196], [5.712, 2.489, 20.027], [8.697, 6.826, 16.103], [1.724, 1.602, 12.987], [10.854, 9.079, 16.894]]}, "run_times": ["melt and quench of 2 cells with the learned potential PET-MAD, 64 runs (163 atoms): 3,443 to 9,035 s each on 4 vCPUs (AMD EPYC, Intel Xeon).", "r²SCAN relaxation in VASP, 128 runs (163 atoms): 1,469 to 5,126 s each on 16 vCPUs (AMD EPYC, Intel Xeon).", "HSE06 single point in VASP, 4 runs (163 atoms): 1,320 to 2,649 s each on 16 vCPUs (AMD EPYC, Intel Xeon)."]}